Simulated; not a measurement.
{"formula": "CrMnRuSb", "space_group": "F-43m", "property": "magnetic ground state among collinear orders", "method": {"name": "r²SCAN", "program": "dft", "known_error": "On metals of V to Ni other than oxides and halides in our tests, it told rightly whether a magnet has a net moment or is an antiferromagnet in 82 of 96, made strong magnets' net moments 14% too large on average, and gave moments to 13 of 22 that have no magnetic order. Its competing phases and elements may have used any of our builds. Put on one zero, their energies agreed within 0.13 meV per atom in nine of ten, but about one magnetic run in fifty ended in another state."}, "notes": ["The moments are spins alone, and a site's is that within a sphere whose radius is about 0.4 of its atom's shortest bond.", "The values with spin–orbit coupling rest on a further run, with no atom moved and the spins started along c. All the others leave it out.", "Moments that are too large can reverse the polarisation's sign, as they do in iron.", "r²SCAN puts the magnetic metals Cr, Fe and Co too low in energy beside many of their compounds, so one that has been made can seem unstable, most of all where that element is among its competing phases.", "In our tests r²SCAN made most magnetic metals' net moments too large, a few by over half. A weak moment can be several times too large, and even a large one may not be real."], "caution": "Some of these results are doubtful; see the notes after them.", "structure": {"cell": {"a": 6.257}, "sites": [["Cr", "4a", 0, 0, 0], ["Mn", "4c", 0.25, 0.25, 0.25], ["Ru", "4b", 0.5, 0.5, 0.5], ["Sb", "4d", 0.75, 0.75, 0.75]], "relaxed_in": "r²SCAN", "starting_structure": "a calculated one from the Open Quantum Materials Database"}, "values": {"magnetic_order": "ferrimagnetic", "kind_of_order_is_decided_in_this_method": true, "net_moment_μB_per_formula_unit": 1.65, "magnetisation_T": 0.31, "site_moments_μB": {"Cr": -2.88, "Mn": 3.89, "Ru": 0.56, "Sb": 0.09}, "spin_polarisation_at_fermi_level_percent": -72, "with_spin_orbit": {"sizes_of_spin_moments_μB": {"Cr": 2.88, "Mn": 3.89, "Ru": 0.56}, "net_spin_moment_μB_per_formula_unit": 1.64}, "without_it_on_the_same_k_points": {"sizes_of_spin_moments_μB": {"Cr": 2.88, "Mn": 3.89, "Ru": 0.56}, "net_spin_moment_μB_per_formula_unit": 1.64}, "list_of_orders": [{"order": "the ground state's order (spins opposed in all of the Cr–Mn pairs at 2.74 Å, none of the Cr–Cr pairs at 4.48 Å and none of the Mn–Mn pairs at 4.48 Å)", "energy_meV_per_magnetic_atom": -187}, {"order": "spins opposed in 3/4 of the Cr–Mn pairs at 2.74 Å, half of the Cr–Cr pairs at 4.48 Å and half of the Mn–Mn pairs at 4.48 Å", "energy_meV_per_magnetic_atom": -105}, {"order": "spins opposed in half of the Cr–Mn pairs at 2.74 Å, none of the Cr–Cr pairs at 4.48 Å and 2/3 of the Mn–Mn pairs at 4.48 Å", "energy_meV_per_magnetic_atom": -64}, {"order": "parallel spins (3.6 μB on Cr)", "energy_meV_per_magnetic_atom": 0}]}, "ground_state": {"method": "r²SCAN", "program": "dft", "energy_above_hull_meV_per_atom": 84}, "notes_on_the_results": {"notes": ["By their coarse meshes of k-points, the list's energies can be several meV off.", "The polarisation is averaged over about 0.1 eV, and is negative since it favours the minority spin.", "Spins are opposed in all of the Cr–Mn pairs at 2.71 Å.", "This is the lowest state found from seven collinear starts. The list's distances and energies, per Cr or Mn atom, are from rougher runs with fewer k-points, on the structure relaxed from parallel spins. With the two compared states relaxed and with the full k-points, this state lies 204 meV per Cr or Mn atom below parallel spins. The list leaves out further states, from −20 up.", "It isn't a half-metal: the minority spin has a gap of 0.25 eV, but the Fermi level lies 0.09 eV above it."]}}